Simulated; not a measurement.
{"step": "Ti(CH3)2Cp2* → Ti(CH3)2(Cp)* + (Cp)*", "abbreviations": {"Cp": "cyclopentadienyl, C5H5"}, "face": "C54-TiSi₂(131)", "about": "Part of a network of reactions for the thermal atomic layer deposition of TiSi2 on itself. The slab was cut from the crystal at rev-vdW-DF2's lattice (a = 4.805, b = 8.267, c = 8.541 Å), and is 7.5 Å thick, with its lowest 50% of atoms held and Si and Ti outermost. In rev-vdW-DF2 its surface energy is 10% above that of the lowest face that was tried, (111), at chemical potentials midway between those of the film's equilibria with its two neighbouring solids. In rev-vdW-DF2's tests of this slab with Cl, CO and an adatom, a finer k-mesh than the energies' moved an energy of adsorption by up to 0.01 eV (0.8%), a wider cell (where the site was the same) by 0.008 eV (0.5%), and more held layers by 0.01 eV (0.7%), where the percentages are of those energies' mean size. By rev-vdW-DF2's static energies this ending would take up more Si even at the film's Si-poor limit, so a lone fragment here binds to a face that would probably be partly covered. The film is taken to be this form of the crystal, though it may grow in another, or be amorphous.", "method": "Plane-wave PAW DFT in our DFT code. rev-vdW-DF2 made the structures and vibrations, from starts that learned potentials proposed, and r²SCAN+rVV10, optB88-vdW and RPBE are single points on those structures. optB88-vdW is close kin to rev-vdW-DF2, so their agreement shows little, and RPBE has no dispersion, so it binds large fragments too weakly. A star marks what is adsorbed. Each fragment is alone in its cell on a clean face, where a film that grows is crowded and rough. Energies are electronic, with no zero-point energy unless they say so. The slab is Ti40Si80, with its lowest 60 atoms held, in a cell of 1.84 nm² by 27.5 Å, with a dipole correction. Its k-mesh is 2×2 shifted for structures and 3×3 for energies, which are extrapolated from a Gaussian smearing of 0.2 eV. Each energy had a search for lower electronic states. rev-vdW-DF2's also tested for a magnet, and the other methods have spin only where it found one. Wavenumbers are with the slab held still, so by the reduced mass the stretch of a bond to one of its atoms is too low, by up to about half where that atom is much the lighter. Reactants and products are each at their lowest found, and apart, from runs that aren't among those timed here. For a metal complex that any cycle doses, a whole silane, H2, O2, O3 and N2O, that is only among the forms in which it lands from the gas. Free molecules and solids were relaxed in rev-vdW-DF2 too, in cells and meshes of their own, and each method has one cutoff for them and the slab. Atoms count as bonded within 1.22 times the sum of their covalent radii plus 0.1 Å, and hollows of different stacking aren't told apart.", "search": "The learned potential PET-MAD began 32 scans, and refined the lowest, which it also tried at 24 other places. Another learned potential climbed from 32 copies of the lowest tops. DFT tried 3 of the lowest paths, and a lower one may exist. Moves between sites and conformers are taken to be faster than the step. One calculator jumped between all these structures, which is the likely cause of any warning on its trajectory's energy.", "known_errors": ["Against 15 barriers of small molecules on Ru, Rh, Ir and NiAl, derived from measurements (three are those of functionals that match molecular beams, one of them RPBE), the mean absolute error was 0.41 eV (46% of the mean size) in rev-vdW-DF2, 0.50 (55%) in r²SCAN+rVV10, 0.35 (39%) in optB88-vdW and 0.16 (18%) in RPBE. On average rev-vdW-DF2 put the 7 from the gas 0.56 eV (77%) too low, the 5 splittings on the surface 0.29 eV (31%) too low and the 3 recombinations 0.28 eV (22%) too high. In rev-vdW-DF2, 29 differences between them of over 0.2 eV (0.87 on average) were 58% off, and 86% had the right sign. So rev-vdW-DF2 missed our pass mark (0.2 eV and 25%, with differences under 50% off and 85% right in sign). RPBE met it. Trends between faces are barely tested. No measured case had a halogen, a precursor or a large ligand, or was on Mo or a silicide.", "In all 26 whole reactions that were checked against tabulated enthalpies (of metal halides, carbonyls and RuO₄), all four methods put the way from the gaseous precursor to the film too far uphill, by a mean 1.6 to 1.9 eV a molecule (47% to 57% of the mean size). Their spread doesn't show this error, and how it's shared among the steps is unknown.", "A random 162 steps were searched again on PET-MAD alone, about three times as hard and from another seed. In rev-vdW-DF2 its top was over 0.1 eV lower (about 14% of a typical barrier) in 24, and that much higher in 11. Only 10 of the lower ones were converged saddles that lead to the products, and those were at most 0.5 eV lower.", "As a test of the program alone, VASP made r²SCAN+rVV10 single points on the same structures for 1099 steps of smaller fragments without spin. Its barriers differed from our DFT code's by a mean 0.004 eV (0.6% of their mean size), and by at most 0.03."], "outcome": "On the lowest proposed path DFT couldn't converge this step's saddle, so the barrier is only an estimate, which may be too high or too low. The top is no stationary point: DFT relaxed it with its reacting coordinates held where PET-MAD's path was highest, and with springs on any other bond within the adsorbate that was about to part. Its distances from the slab were held too, as a first relaxation slid away from that point or was otherwise unsound. ", "reaction_energy_eV": {"rev-vdW-DF2": -2.27, "r²SCAN+rVV10": -2.21, "optB88-vdW": -2.09, "RPBE": -1.52, "range": "0.75 eV, 37% of their mean size (0.18 eV without RPBE)", "signs": "agree"}, "in_rev-vdW-DF2": {"apart": {"Ti(CH3)2Cp2*": "C to 1 Ti (×2)", "Ti(CH3)2(Cp)*": "Ti to 3 Si and 2 Ti; C to 1 Ti (×2); H to 1 Ti (×2); C to 1 Si", "(Cp)*": "C to 1 Ti (×5)"}, "at_the_top": {"bonds_to_the_slab_Å": {"C10–Ti(s)": [2.47], "C12–Ti(s)": [2.53], "C14–Ti(s)": [2.5], "C16–Ti(s)": [2.43], "C18–Ti(s)": [2.41], "C28–Ti(s)": [2.39], "H29–Ti(s)": [2.11]}, "own_bonds_Å": {"Ti1–C2": 2.09, "Ti1–C6": 2.11, "C10–C12": 1.42, "C12–C14": 1.42, "C14–C16": 1.42, "C10–C18": 1.42, "C16–C18": 1.43, "Ti1–C20": 2.32, "Ti1–C22": 2.39, "C20–C22": 1.41, "Ti1–C24": 2.44, "C22–C24": 1.42, "Ti1–C26": 2.42, "C24–C26": 1.42, "Ti1–C28": 2.35, "C20–C28": 1.45, "C26–C28": 1.44}, "bader_charge_e": -0.5, "bader_charges_e": {"Ti1": 1.63, "C2": -0.47, "C6": -0.5, "C10": -0.14, "C12": -0.11, "C14": -0.13, "C16": -0.19, "C18": -0.17, "C20": -0.17, "C22": -0.13, "C24": -0.13, "C26": -0.11, "C28": -0.35}, "work_function_eV": {"clean": 4.37, "with_it": 3.97}, "d_band_centre_of_the_bonded_atoms_when_clean_eV": 0.95, "moment_of_the_cell_μB": 0.91, "largest_move_of_a_slab_atom_Å": 0.34, "wavenumbers_cm-1": "45i 34 46 59 71 80 87 87 95 101 107 115 129 137 194 197 244 255 274 312 322 362 388 391 489 495 571 588 589 592 592 751 768 779 781 791 812 819 821 823 847 856 874 882 887 980 994 1002 1020 1042 1045 1053 1064 1095 1099 1104 1114 1224 1239 1309 1339 1346 1349 1357 1363 1375 1377 1404 1409 1411 1414 2781 2874 2888 2955 2958 2999 3002 3101 3114 3116 3129 3133 3144 3145 3146 3150"}}, "notes": ["Ti(CH3)2Cp2* is taken as it lands from the gas, with no full bond from its Ti to the slab. A form with one may be much lower, and may be the one in which it lands on another face.", "Whatever has over nine atoms other than H is in a wider cell than the rest. Each energy is taken against its own cell's clean slab."], "run_times": ["a search for a fragment's poses with the learned potential PET-MAD (149 atoms): 2,437 s on 16 vCPUs (Intel Xeon).", "a search for a step's saddles with the learned potential PET-MAD (149 atoms): 3,640 s on 16 vCPUs (Intel Xeon).", "rev-vdW-DF2 search for a saddle and its ends in our DFT code, with the learned potential PET-MAD choosing the steps, 3 runs (149 atoms): 2,143 to 10,997 s each on 16 vCPUs (AMD EPYC, Intel Xeon).", "rev-vdW-DF2 relaxation of a slab in our DFT code (120 atoms): 102 s on 16 vCPUs (AMD EPYC).", "rev-vdW-DF2 single point on a slab in our DFT code, with a search for lower electronic states, 2 runs (120 atoms): 76 to 550 s each on 16 vCPUs (AMD EPYC, Intel Xeon).", "r²SCAN+rVV10 single point on a slab in our DFT code, with a search for lower electronic states (120 atoms): 217 s on 16 vCPUs (AMD EPYC).", "optB88-vdW single point on a slab in our DFT code, with a search for lower electronic states (120 atoms): 125 s on 16 vCPUs (AMD EPYC).", "RPBE single point on a slab in our DFT code, with a search for lower electronic states (120 atoms): 221 s on 16 vCPUs (Intel Xeon).", "searches for saddles and their ends with a learned potential, and not DFT (149 atoms): 35 s on one shared H100.", "rev-vdW-DF2 relaxation of a held top in our DFT code, with the learned potential PET-MAD choosing the steps (149 atoms): 400 s on 16 vCPUs (AMD EPYC).", "rev-vdW-DF2 single point on a slab in our DFT code, with a search for lower electronic states (149 atoms): 320 s on 32 vCPUs (Intel Xeon).", "r²SCAN+rVV10 single point on a slab in our DFT code, with a search for lower electronic states (149 atoms): 379 s on 32 vCPUs (AMD EPYC).", "optB88-vdW single point on a slab in our DFT code, with a search for lower electronic states (149 atoms): 269 s on 32 vCPUs (Intel Xeon).", "RPBE single point on a slab in our DFT code, with a search for lower electronic states (149 atoms): 210 s on 32 vCPUs (AMD EPYC).", "rev-vdW-DF2 force constants of an adsorbate by finite differences in our DFT code, 5 runs (149 atoms): 1,596 to 4,678 s each on 16 vCPUs (AMD EPYC, Intel Xeon)."]}